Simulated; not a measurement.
{"formula": "Ba6CmO8", "space_group": "Fm-3m", "property": "Bader charges", "method": {"name": "r²SCAN, with Bader's analysis of the density", "program": "our DFT code", "known_error": "In our tests on over 100 crystals, our DFT code's and VASP's mean charges of an element differed by 0.01 e in the median, and by about 0.3 e at most, in perchlorates, where our DFT code's match a calculation with all the electrons."}, "notes": ["Sites are numbered by element in the order of the structure's list, and are given only where an element's atoms differ by 0.05 e or more.", "A range is over the atoms of one site, which the magnetic order or its distortion makes unlike.", "A Bader charge is not an oxidation state: in a salt it's usually smaller, and in an alloy it also counts how the atoms share the space.", "Our own script averages the atoms' charges, and gives any maximum of the density on a bond between two like atoms of a non-metal or metalloid to those atoms.", "The values leave out spin–orbit coupling.", "The remaining notes are on the crystal's structure and ground state.", "Nearly all the compounds of Cm from which the hull is built are copies of like elements' compounds, so a missing competing phase is likelier than usual.", "A partly filled 5f shell has several states in r²SCAN, and a calculation can end in one that is up to 0.1 eV per atom above the lowest, with another gap and another ranking of the magnetic orders.", "The ground state's moments on curium are the spins alone, without the orbital moments that spin–orbit coupling brings. The real moments on curium, and their order, may be quite different, or they may vanish.", "r²SCAN puts the filled 5f levels of curium too high and the empty ones too low, so the real gap may be much wider than r²SCAN's, as it was by 1.5 to 2 eV in our tests of three dioxides.", "r²SCAN can choose the wrong magnetic order, or give one to a crystal that really has none."], "caution": "The crystal's structure or ground state is in some doubt; see the notes after the results.", "structure": {"cell": {"a": 10.901}, "sites": [["Ba", "24d", 0, 0.25, 0.25], ["Cm", "4a", 0, 0, 0], ["O", "8c", 0.25, 0.25, 0.25], ["O", "24e", 0.2087, 0, 0]], "relaxed_in": "r²SCAN", "starting_structure": "a guess, made by putting other elements into another crystal's structure, with its cell estimated from like compounds, by learned potentials and a fit to DFT's volumes"}, "values": {"mean_charges_e": {"Ba": 1.51, "Cm": 2.19, "O": -1.41}, "charges_of_unlike_sites_e": {"O1": -1.48, "O2": {"from": -1.43, "to": -1.3}}, "mean_basin_volumes_Å3": {"Ba": 25.8, "Cm": 16.0, "O": 18.0}}, "ground_state": {"method": "r²SCAN", "program": "our DFT code", "energy_above_hull_meV_per_atom": 41, "magnetic_order": "ferromagnetic"}, "notes_on_the_results": {"notes": ["The basins leave out 3% of the cell, where the density is under 0.001 electrons per bohr³.", "The remaining notes are on the crystal's structure and ground state.", "A distortion to a lower symmetry strains the crystal by up to 1.2% and shifts atoms by up to 0.08 Å, which is averaged out in the structure that is given."]}, "run_times": {"this_property": ["Our DFT code, r²SCAN single point with Bader charges (15 atoms, 5×5×5 k-mesh, spin-polarised): 76 s on 4 vCPUs (Intel Xeon)."]}}